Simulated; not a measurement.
{"material": "amorphous Sc₀.₉Lu₀.₁O₁.₅ on monolayer WS₂", "family": "amorphous insulators on monolayer channels", "design": {"channel": "WS2", "host": "Sc", "guest": "Lu", "share": 0.1, "nitrogen": 0}, "what": "one cell of amorphous Sc₀.₉Lu₀.₁O₁.₅", "formula": "Lu4Sc38O63", "method": "Quenched from the melt with the learned potential PET-MAD, which also gave the vibrations, and relaxed with its cell in r²SCAN (our DFT code). The gap with vibrations is from one snapshot, so its difference from the gap at rest is noisy. A gap is at Γ. It passes over one filled level for every 20 anions, and up to as many empty ones that are spread over fewer than ten atoms. Our DFT code is version 0.2.0, and VASP is version 6.6.1, in our patched build r10. PET-MAD gives forces in two ways, as the gradient of its energy and by a quicker direct prediction, which needn't agree with it. This cell was quenched with the gradient, and the glasses in the method's own check against measurements with the direct forces. The optical permittivity is from r²SCAN in VASP.", "check_against_measurements": {"summary": "This method failed its check, against 20 barriers for holes by photoemission on MoS₂ and WS₂ of one or more layers. A change of insulator was 1.31 eV off (root mean square), where 0.5 was allowed and predicting no change gives 1.28. The values were 1.0 eV off, and the worst, one each of TiO₂ and ZnO, 2.5 eV. Three changes of channel on silica were 0.95 eV off, against 0.57. Six conduction edges by internal photoemission were from 0.4 eV too low to 1.4 eV too high. These figures are from before hydrogen was tethered to the anions in the melt. The channel's gap, which the barrier for electrons subtracts, is unchecked, as are the density, the permittivity and the bonds.", "properties": {}}, "caveats": ["By our own rule, a cell is partly crystallised if its cations' strongest Bragg peak is over half a perfect crystal's. Glassy ones have 0.15 to 0.4 of it, and some lie between.", "The hybrid's gaps of these glasses can miss those of real films by about 2 eV either way. Silica's is 9.9 eV against a measured 8.9 (Afanas'ev and Stesmans, 2000)."], "quench_ps": 14.4, "partly_crystallised": false, "density_g_cm3": 4.316, "optical_permittivity_zz": 4.128, "gap_ev": {"r2scan": 4.287, "hse06": 5.526, "dielectric_dependent_pbe0": 6.211, "dielectric_dependent_pbe0_with_vibrations": 5.996}, "cations": {"Lu": {"anions_around": 6.5, "median_bond_angstrom": 2.263}, "Sc": {"anions_around": 5.921, "median_bond_angstrom": 2.108}}, "largest_force_left_ev_angstrom": 0.02, "structure_from_learned_potential": {"lattice_angstrom": [[10.962, 0.0, 0.0], [0.0, 10.962, 0.0], [0.0, 0.0, 10.962]], "sites_fractional": [["O", 0.6966, 0.2069, 0.5115], ["Lu", 0.0286, 0.3395, 0.9986], ["Sc", 0.1824, 0.6968, 0.3876], ["Sc", 0.2251, 0.4015, 0.2122], ["Sc", 0.097, 0.9464, 0.5924], ["Sc", 0.2853, 0.1752, 0.415], ["O", 0.6713, 0.6048, 0.901], ["O", 0.448, 0.2172, 0.0283], ["O", 0.5035, 0.6763, 0.7384], ["O", 0.3599, 0.2419, 0.2628], ["O", 0.9911, 0.1777, 0.8584], ["O", 0.9309, 0.2611, 0.591], ["Sc", 0.3769, 0.1184, 0.6632], ["Sc", 0.1965, 0.8827, 0.1781], ["O", 0.123, 0.6599, 0.6811], ["Sc", 0.763, 0.3451, 0.6256], ["Lu", 0.456, 0.6313, 0.9256], ["Sc", 0.6739, 0.6001, 0.7142], ["Lu", 0.9474, 0.6118, 0.2211], ["Sc", 0.7934, 0.3139, 0.1806], ["O", 0.7095, 0.7471, 0.6147], ["O", 0.1546, 0.8484, 0.0005], ["O", 0.3263, 0.5461, 0.6163], ["O", 0.8941, 0.9738, 0.9672], ["O", 0.8432, 0.4723, 0.4987], ["Sc", 0.8454, 0.8545, 0.6776], ["Sc", 0.5209, 0.852, 0.1292], ["O", 0.6884, 0.8942, 0.0939], ["O", 0.3197, 0.7701, 0.2773], ["Sc", 0.4995, 0.3283, 0.1746], ["O", 0.9109, 0.0263, 0.6655], ["O", 0.0611, 0.7756, 0.2739], ["Sc", 0.6362, 0.8099, 0.4454], ["O", 0.4021, 0.96, 0.7463], ["O", 0.3472, 0.3072, 0.5544], ["Sc", 0.2331, 0.4403, 0.4962], ["O", 0.2554, 0.0202, 0.3197], ["Sc", 0.0107, 0.1149, 0.2599], ["Sc", 0.6105, 0.0973, 0.3928], ["O", 0.6362, 0.3769, 0.0571], ["O", 0.8444, 0.5179, 0.7232], ["O", 0.2575, 0.0937, 0.917], ["O", 0.7933, 0.4909, 0.2384], ["Sc", 0.6019, 0.2558, 0.9149], ["Sc", 0.861, 0.1132, 0.5039], ["O", 0.0689, 0.559, 0.9019], ["O", 0.5461, 0.6665, 0.3907], ["O", 0.5559, 0.4469, 0.2977], ["O", 0.2803, 0.5372, 0.3481], ["Sc", 0.9735, 0.599, 0.591], ["Sc", 0.981, 0.3695, 0.4415], ["O", 0.4373, 0.0837, 0.4872], ["O", 0.4556, 0.2438, 0.7745], ["O", 0.7164, 0.9229, 0.7978], ["Sc", 0.1947, 0.5103, 0.7727], ["Sc", 0.0987, 0.7497, 0.8484], ["O", 0.5393, 0.6636, 0.1154], ["Sc", 0.4383, 0.5917, 0.263], ["Sc", 0.5537, 0.8569, 0.7414], ["O", 0.0955, 0.4217, 0.6184], ["O", 0.4926, 0.8289, 0.9332], ["O", 0.8935, 0.9835, 0.2357], ["Sc", 0.3347, 0.7267, 0.6526], ["O", 0.1953, 0.1162, 0.611], ["O", 0.2354, 0.8247, 0.5172], ["O", 0.9189, 0.2035, 0.1117], ["O", 0.4824, 0.839, 0.5581], ["O", 0.6639, 0.1783, 0.2307], ["O", 0.9043, 0.7489, 0.8201], ["O", 0.205, 0.2824, 0.0709], ["Sc", 0.3241, 0.912, 0.9101], ["Sc", 0.0767, 0.0247, 0.942], ["Sc", 0.8201, 0.099, 0.8293], ["Sc", 0.3807, 0.9068, 0.4106], ["O", 0.0616, 0.4641, 0.1667], ["O", 0.1248, 0.0505, 0.126], ["O", 0.3764, 0.4687, 0.1278], ["O", 0.3751, 0.4602, 0.8433], ["O", 0.1525, 0.3069, 0.3784], ["O", 0.7972, 0.7175, 0.3553], ["O", 0.3619, 0.9478, 0.0966], ["O", 0.8564, 0.4301, 0.0085], ["O", 0.5415, 0.9252, 0.3162], ["Sc", 0.9084, 0.8641, 0.3726], ["Sc", 0.318, 0.2841, 0.9142], ["Lu", 0.6901, 0.5385, 0.3992], ["Sc", 0.4463, 0.4078, 0.6721], ["O", 0.7294, 0.2564, 0.7783], ["O", 0.6974, 0.1222, 0.9666], ["O", 0.1159, 0.9195, 0.7755], ["O", 0.6113, 0.4612, 0.6109], ["O", 0.8967, 0.2425, 0.3447], ["O", 0.8483, 0.6755, 0.0604], ["Sc", 0.7888, 0.8262, 0.9577], ["Sc", 0.7757, 0.0515, 0.1146], ["O", 0.0541, 0.5621, 0.424], ["O", 0.9681, 0.797, 0.5476], ["Sc", 0.3025, 0.1237, 0.122], ["Sc", 0.886, 0.5676, 0.896], ["Sc", 0.076, 0.2385, 0.7016], ["Sc", 0.6969, 0.5522, 0.0808], ["O", 0.1607, 0.3371, 0.8314], ["O", 0.7494, 0.9665, 0.4549], ["O", 0.0132, 0.0229, 0.4356], ["O", 0.2897, 0.7165, 0.8389]]}, "structure_after_r2scan": {"lattice_angstrom": [[11.026, -0.023, 0.097], [-0.023, 10.927, 0.139], [0.097, 0.139, 10.912]], "sites_fractional": [["O", 0.6989, 0.2065, 0.5123], ["Lu", 0.0314, 0.3408, 0.9963], ["Sc", 0.1825, 0.6987, 0.3892], ["Sc", 0.2245, 0.403, 0.2124], ["Sc", 0.0961, 0.9453, 0.5908], ["Sc", 0.283, 0.1764, 0.4196], ["O", 0.6746, 0.6067, 0.9025], ["O", 0.4465, 0.2177, 0.0309], ["O", 0.502, 0.6718, 0.7416], ["O", 0.3567, 0.249, 0.2645], ["O", 0.9918, 0.1779, 0.8551], ["O", 0.9333, 0.2611, 0.5863], ["Sc", 0.3727, 0.1177, 0.6677], ["Sc", 0.1974, 0.8827, 0.176], ["O", 0.1217, 0.662, 0.6833], ["Sc", 0.7645, 0.3426, 0.6228], ["Lu", 0.45, 0.6251, 0.9311], ["Sc", 0.6724, 0.5989, 0.7161], ["Lu", 0.9455, 0.6114, 0.2241], ["Sc", 0.7968, 0.3145, 0.1771], ["O", 0.7039, 0.7529, 0.6204], ["O", 0.1574, 0.8473, 0.0003], ["O", 0.325, 0.5485, 0.6141], ["O", 0.8946, 0.9747, 0.9676], ["O", 0.8449, 0.4725, 0.4969], ["Sc", 0.8448, 0.8534, 0.679], ["Sc", 0.519, 0.8526, 0.1282], ["O", 0.6874, 0.8925, 0.0952], ["O", 0.3229, 0.7731, 0.2779], ["Sc", 0.4969, 0.3336, 0.1727], ["O", 0.911, 0.0253, 0.6644], ["O", 0.0625, 0.7762, 0.2741], ["Sc", 0.6359, 0.81, 0.4447], ["O", 0.403, 0.9534, 0.7418], ["O", 0.3449, 0.3081, 0.5569], ["Sc", 0.2314, 0.4416, 0.4976], ["O", 0.2598, 0.0259, 0.3145], ["Sc", 0.0097, 0.114, 0.254], ["Sc", 0.6118, 0.0973, 0.3954], ["O", 0.6349, 0.3788, 0.0546], ["O", 0.8436, 0.5232, 0.7222], ["O", 0.2585, 0.0942, 0.9033], ["O", 0.7909, 0.4897, 0.2399], ["Sc", 0.6018, 0.2552, 0.9156], ["Sc", 0.863, 0.1132, 0.5011], ["O", 0.0659, 0.552, 0.9042], ["O", 0.5473, 0.6664, 0.3898], ["O", 0.5527, 0.4476, 0.2979], ["O", 0.2778, 0.5385, 0.345], ["Sc", 0.9752, 0.5956, 0.5929], ["Sc", 0.9811, 0.3716, 0.4334], ["O", 0.4351, 0.0841, 0.4892], ["O", 0.4579, 0.243, 0.7728], ["O", 0.7173, 0.9224, 0.8012], ["Sc", 0.1956, 0.5117, 0.7736], ["Sc", 0.0984, 0.7484, 0.8503], ["O", 0.5399, 0.665, 0.1166], ["Sc", 0.4382, 0.594, 0.2655], ["Sc", 0.5565, 0.8532, 0.7438], ["O", 0.0934, 0.4261, 0.6214], ["O", 0.491, 0.8259, 0.9327], ["O", 0.8943, 0.9814, 0.2342], ["Sc", 0.3384, 0.7293, 0.6529], ["O", 0.1939, 0.1157, 0.6067], ["O", 0.2354, 0.8272, 0.5165], ["O", 0.9195, 0.2008, 0.1074], ["O", 0.4809, 0.8352, 0.5561], ["O", 0.6677, 0.1774, 0.2321], ["O", 0.9066, 0.7506, 0.8236], ["O", 0.2052, 0.2825, 0.0721], ["Sc", 0.325, 0.9117, 0.9093], ["Sc", 0.0773, 0.0249, 0.9388], ["Sc", 0.8208, 0.0983, 0.8298], ["Sc", 0.3815, 0.9096, 0.4104], ["O", 0.0566, 0.4588, 0.1747], ["O", 0.127, 0.0495, 0.1222], ["O", 0.3775, 0.4761, 0.1233], ["O", 0.3754, 0.4575, 0.8426], ["O", 0.1541, 0.31, 0.3826], ["O", 0.7981, 0.7153, 0.3594], ["O", 0.3623, 0.9507, 0.0931], ["O", 0.8565, 0.4268, 0.012], ["O", 0.5427, 0.928, 0.3162], ["Sc", 0.9096, 0.8623, 0.3738], ["Sc", 0.318, 0.279, 0.9115], ["Lu", 0.6867, 0.5351, 0.4023], ["Sc", 0.4453, 0.4095, 0.67], ["O", 0.7323, 0.2579, 0.7803], ["O", 0.6958, 0.1206, 0.9682], ["O", 0.1148, 0.9191, 0.7752], ["O", 0.6132, 0.4611, 0.6092], ["O", 0.8994, 0.2426, 0.3404], ["O", 0.8481, 0.6728, 0.0618], ["Sc", 0.7896, 0.8263, 0.9598], ["Sc", 0.7742, 0.0504, 0.1169], ["O", 0.0553, 0.5633, 0.4237], ["O", 0.9674, 0.7958, 0.5489], ["Sc", 0.304, 0.1254, 0.131], ["Sc", 0.8835, 0.567, 0.897], ["Sc", 0.0774, 0.2405, 0.6981], ["Sc", 0.6939, 0.5539, 0.0843], ["O", 0.164, 0.3351, 0.8288], ["O", 0.7498, 0.9671, 0.4542], ["O", 0.0143, 0.0222, 0.4319], ["O", 0.2876, 0.7104, 0.8409]]}, "run_times": ["r²SCAN and HSE06 on the channel in our DFT code, 2 runs (3 to 12 atoms): 22 to 28 s each on 16 vCPUs (AMD EPYC, Intel Xeon).", "melt and quench of the film with PET-MAD, 16 runs (132 atoms): 1,989 to 4,510 s each on 4 vCPUs (AMD EPYC).", "relaxation of the sheet on the film with PET-MAD and D3, 16 runs (168 atoms): 335 to 875 s each on 4 vCPUs (AMD EPYC, Intel Xeon).", "r²SCAN+rVV10 relaxation of the stack in our DFT code, 16 runs (168 atoms): 76 to 1,269 s each on 16 vCPUs (AMD EPYC, Intel Xeon).", "melt, quench and vibrations of the glass with PET-MAD, on its energy's gradient, 6 runs (105 atoms): 2,833 to 3,141 s each on 4 vCPUs (AMD EPYC).", "r²SCAN relaxation of the glass in our DFT code, 6 runs (105 atoms): 116 to 1,113 s each on 16 vCPUs (AMD EPYC, Intel Xeon).", "levels of the glass in our DFT code, once with HSE06 and twice with dielectric-dependent PBE0, 6 runs (105 atoms): 228 to 482 s each on 16 vCPUs (AMD EPYC, Intel Xeon)."]}